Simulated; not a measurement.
{"formula": "RbCu2OsCl8", "space_group": "P-1", "property": "relaxed structure and formation energy", "method": {"name": "r²SCAN+U+rVV10 (U = 3 eV on Cu)", "program": "dft", "known_error": "On oxides, oxysalts and halides of mono- and divalent Cu in our tests, each left out of the fit of its elements' energies, it missed measured formation enthalpies by 0.02 eV per atom on average. Its competing phases and elements may have used any of our builds. Put on one zero, their energies agreed within 0.13 meV per atom in nine of ten, but about one magnetic run in fifty ended in another state."}, "notes": ["The values with spin–orbit coupling rest on a further run, with no atom moved and the spins started along c. All the others leave it out.", "The hull is built from a list of measured and predicted phases of these elements, in the same method. Most of those were relaxed by a learned potential and then loosely by DFT, which in a few left the potential's cell as it was.", "The energies of the metals with a U, and of O₂, F₂ and Cl₂, each have a shift that is fitted to measured formation enthalpies.", "The states at the Fermi level are averaged over about 0.1 eV.", "A label such as Cl1 counts that element's sites, in the structure's order.", "The formation energy is relative to bcc Rb, Cu's fitted energy, hcp Os and Cl₂'s fitted energy.", "Our list of phases has no other structure of this formula, so none was compared.", "The magnetic orders were compared without spin–orbit coupling, which is strong on Os, and can change which is lowest.", "r²SCAN+U+rVV10 can choose the wrong magnetic order, or give one to a crystal that really has none."], "caution": "Some of these results are doubtful; see the notes after them.", "values": {"formation_energy_eV_per_atom": -0.937, "energy_above_hull_meV_per_atom": 42, "band_gap_eV": 0.0, "states_at_fermi_level_per_eV_per_atom": 0.15, "unenhanced_sommerfeld_coefficient_mJ_per_K2_per_mol_of_atoms": 0.35, "density_g_per_cm3": 3.8, "volume_Å3_per_atom": 25.03, "magnetic_order": "ferromagnetic", "kind_of_order_is_decided_in_this_method": false, "net_moment_μB_per_formula_unit": 3.0, "formation_energy_with_spin_orbit_eV_per_atom": -0.941, "band_gap_with_spin_orbit_eV": 0.0, "states_at_fermi_level_with_spin_orbit_per_eV_per_atom": 0.17, "dimensions_of_bonding": 3, "is_polar": false, "nearest_neighbours_Å": {"Cu–Cl": 2.25, "Os–Cl": 2.29, "Rb–Cl": 3.3}, "neighbours": {"Rb": "10 Cl (8 at 3.30 to 3.44 and 2 at 4.00 Å) [2 more Cl at 4.51 Å]", "Cu": "4 Cl at 2.25 to 2.44 Å [CuCl₄, with angles of 97 to 141°]", "Os": "6 Cl (2 at 2.29, 2 at 2.34 and 2 at 2.36 Å) [OsCl₆ octahedron]", "Cl1": "1 Os at 2.36 Å, 1 Cu at 2.44 Å (Os–Cl–Cu 117°) and 2 Rb at 3.44 and 4.00 Å", "Cl2": "1 Os at 2.29 Å and 1 Rb at 3.30 Å", "Cl3": "1 Cu at 2.26 Å and 1 Os at 2.34 Å (Cu–Cl–Os 107°)", "Cl4": "2 Cu at 2.25 and 2.30 Å (83° apart) and 2 Rb at 3.39 and 3.40 Å"}, "shortest_distances_of_other_pairs_Å": {"Cu–Cu": 3.0, "Cu–Os": 3.7}, "lowest_mixture_of_other_formulas": [{"formula": "CuCl2", "space_group": "C2/m", "share_of_atoms": 0.5, "formation_energy_eV_per_atom": -0.754, "structure_is_from": "the Materials Project"}, {"formula": "Rb2OsCl6", "space_group": "I4/mmm", "share_of_atoms": 0.25, "formation_energy_eV_per_atom": -1.441, "structure_is_by_analogy": true}, {"formula": "RbOsCl6", "space_group": "C2/c", "share_of_atoms": 0.222, "formation_energy_eV_per_atom": -1.087, "structure_is_by_analogy": true}, {"formula": "Os", "share_of_atoms": 0.028}], "energy_above_that_mixture_meV_per_atom": 42}, "structure": {"cell": {"a": 5.965, "b": 6.589, "c": 7.997, "alpha": 104.58, "beta": 99.2, "gamma": 88.08}, "sites": [["Rb", "1a", 0, 0, 0], ["Cu", "2i", 0.4752, 0.5233, 0.1878], ["Os", "1g", 0, 0.5, 0.5], ["Cl", "2i", 0.0773, 0.518, 0.224], ["Cl", "2i", 0.1776, 0.8183, 0.6204], ["Cl", "2i", 0.3404, 0.3207, 0.5432], ["Cl", "2i", 0.5157, 0.7659, 0.0316]], "relaxed_in": "r²SCAN+U+rVV10 (U = 3 eV on Cu)", "before_relaxation": {"source": "a calculated one from the Alexandria database", "space_group": "P-1", "cell": {"a": 6.132, "b": 7.076, "c": 8.26, "alpha": 105.23, "beta": 96.39, "gamma": 90.29}, "sites": [["Rb", "1a", 0, 0, 0], ["Cu", "2i", 0.4819, 0.5252, 0.1828], ["Os", "1g", 0, 0.5, 0.5], ["Cl", "2i", 0.1075, 0.4962, 0.2332], ["Cl", "2i", 0.1734, 0.8051, 0.6131], ["Cl", "2i", 0.3229, 0.3424, 0.5635], ["Cl", "2i", 0.491, 0.7552, 0.0269]]}}, "notes_on_the_results": {"notes": ["DFT reaches this structure both by itself and after a learned potential has taken the relaxation's first steps. No distortion of lower symmetry was looked for, except any that an order of spins or orbitals brings, so the crystal may be unstable against one.", "Another state ties with parallel spins, which are shown by convention.", "Through its 4 Cl, Cu shares an edge with 1 Cu, and corners with 2 Os. Through its 6 Cl, Os shares corners with 4 Cu. That count leaves out Rb.", "The magnetic order is undecided, since the lowest states are too close to rank with confidence.", "Occupations of the d shells' natural orbitals, out of 1 for each spin, with U = 3 eV on Cu: Cu, majority 1.00 × 3, 0.99 × 2 and minority 1.00, 0.99 × 2, 0.98, 0.78.", "The electrons with a U may settle in several states, and this is the lowest that a search found in this cell.", "It has no gap, as the valence and conduction bands overlap, by at least 0.26 eV.", "With spin–orbit coupling it has no gap, as the valence and conduction bands, of both spins together, overlap by at least 0.16 eV. Without it there is none, as they overlap by at least 0.26 eV. The two overlaps come from different k-points, so a change in them needn't all be the coupling's.", "The crystal comes out as a metal with its U, which suits insulators: a U favours moments, and an order of charges or orbitals that would open a gap can be missed."]}, "run_times": {"relaxation_and_ground_state": ["The learned potential PET-MAD, first guess at the structure, which DFT may not use (12 atoms): 15 s on 4 vCPUs (AMD EPYC).", "r²SCAN+U+rVV10 single point, 80 runs: from 7 s (12 atoms, 36 k-points, spin-polarised) to 2.5 min (48 atoms, 96 k-points, spin-polarised) on 16 vCPUs, summing to 46 min.", "r²SCAN+U+rVV10 single point, 2 runs (12 atoms, 24 k-points, spin-polarised, light settings): 11 to 13 s each on 4 vCPUs (AMD EPYC).", "r²SCAN+U+rVV10 search for the lowest filling of the orbitals, 3 runs (spin-polarised, light settings): from 22 s (12 atoms, 12 k-points) to 2.1 min (24 atoms, 6 k-points) on 4 vCPUs (AMD EPYC), summing to 3.2 min.", "r²SCAN+U+rVV10 relaxation, 7 runs (spin-polarised): from 16 s (12 atoms, 48 k-points, 2 steps) to 3.6 min (24 atoms, 64 k-points, 13 steps) on 16 vCPUs (Intel Xeon), summing to 9.8 min.", "r²SCAN+U+rVV10 single point with band energies, 5 runs (12 atoms, 320 k-points, spin-polarised): from 38 s (bands at 30 k-points) to 1.7 min (bands at 434 k-points) on 16 vCPUs (Intel Xeon), summing to 5.4 min.", "r²SCAN+U+rVV10 single point with density of states (12 atoms, 75 k-points, 600-point k-mesh for the density of states, spin-polarised): 19 s on 16 vCPUs (Intel Xeon).", "r²SCAN+U+rVV10+SOC single point with density of states (12 atoms, 75 k-points, 600-point k-mesh for the density of states): 2.0 min on 16 vCPUs (Intel Xeon).", "r²SCAN+U+rVV10+SOC single point with band energies (12 atoms, 75 k-points, bands at 18 k-points): 36 s on 16 vCPUs (Intel Xeon).", "Together these used 17 vCPU-hours."]}}